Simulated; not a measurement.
{"material": "amorphous SiO₂/largely crystalline HfO₂ with an oxide layer of 75% Ti and 25% Te", "family": "dipole layers between amorphous silica and largely crystalline hafnia", "design": {"dopant": "Ti", "codopant": "Te", "share": 25}, "added_cations_1e14_per_cm2": {"Te": 1.81, "Ti": 5.44}, "method": "Learned potentials made this structure. NEP89 quenched the two films, and PET-MAD relaxed them, and then, with every mass set to 25 u, melted the middle of the stack at 5000 K, held it at 3200 K for 4.5 ps, cooled it to 1400 K in 9 ps and then to 100 K, and relaxed it. r²SCAN at 500 eV (PAW, Γ point, dipole correction) then relaxed it for up to 12 steps, towards 0.12 eV/Å. Atoms tagged 0 stayed where the potentials put them, and those tagged 2 moved as one body. The undoped stacks' and crystalline oxides' values were calculated beforehand in the DFT code, with the same PAW files. A threshold shift is the vacuum step of a blank, which is the same stack with a layer of HfO₂, less this stack's.", "check_against_measurements": "This method missed its check: for six elements, differences between mean shifts were 0.32 V off, where 0.25 was allowed and predicting no change gives 0.44. That supports a large change's direction, and not its size. The other quantities are unchecked. No measured shift was compared for Te. Measured with Ti alone, in other stacks: about +0.25 V for 1 nm of its oxide (Maeng et al., Applied Physics Letters 96, 082905, 2010).", "limits": "There is no silicon channel, gate metal or fixed charge, and the layer was put at the interface by hand. The potentials have no explicit long-range electrostatics. PET-MAD's energies favour large dipoles more than r²SCAN's do, so it probably exaggerates differences between layers. The slab's free faces can set its gap. The melt's height is fixed by an assumed volume for each oxide, which the added thickness mostly repeats.", "note": "This is one small glass. Its step scatters from glass to glass by 0.6 to 1.2 V, depending on the layer, so only the mean of many is a prediction. A state's shares are as the DFT code divides it among the atoms, and another division would give other shares.", "zero_of_the_shifts": "The blank only adds HfO₂ to HfO₂, which should shift nothing, yet its vacuum step lies 0.26 ± 0.05 V from that of the stack with no layer, for an unknown cause. So the zero of these shifts is unsure by about that much, and those from the blank were mostly more negative than the measured ones.", "threshold_shift_of_all_cells_V": {"mean": -0.373, "standard_error": 0.063, "cells": 126, "mean_from_the_stack_with_no_layer": -0.104}, "r2SCAN": {"vacuum_step_hafnia_less_silica_eV": -0.502, "slab_gap_eV": 2.571, "highest_filled_state_shares": {"O": 0.96, "Si": 0.0, "Hf": 0.04, "Ti": 0.0, "Te": 0.0}, "lowest_empty_state_shares": {"O": 0.2, "Si": 0.0, "Hf": 0.04, "Ti": 0.75, "Te": 0.01}, "threshold_shift_V": -0.464, "largest_force_left_eV_per_angstrom": 0.087, "dopants": {"Te": {"effective_coordination_number": 3.03, "oxygen_bond_angstrom": 1.899, "share_of_its_oxygens_on_Si": 0.33, "share_of_its_oxygens_on_Hf": 0.17}, "Ti": {"effective_coordination_number": 4.12, "oxygen_bond_angstrom": 1.839, "share_of_its_oxygens_on_Si": 0.19, "share_of_its_oxygens_on_Hf": 0.67}}, "Si_O_Si_bridges": 44, "oxygens_on_one_Si": 8, "O_O_bonds": 0}, "HSE06_on_that_structure": {"vacuum_step_hafnia_less_silica_eV": -0.533, "slab_gap_eV": 3.782}, "structure_from_the_learned_potentials": {"cell_angstrom": [10.5, 10.5, 29.0], "elements": "O Si Si Si O O O Si O O O O O O O Si O O Si Si O O Si O O Si O O Si O Si O Si O Si O O O Si O O O O O Si Si O O O Si O O O O Si O O Si O O O O O Si O Si O Si Si Si O O O O Hf O O O Hf Hf O Hf O Hf Hf O O Hf O O O O Hf O O O O Hf Hf O O O Hf O O Hf O O O O Hf O Hf Hf O O Hf Hf Hf O O O O O O O O O Hf O O Hf Hf Hf Hf O O O O Hf O O O O O O O Ti Ti O O Te O Ti O O O O Te Ti O O Ti O O O O Ti", "tags": "000101011001010100111011011100010111100000010000100101010111101011000101121212111112222212121112122222221121222112121211212212111121221211222111111111111111111111111111", "positions_angstrom": [[7.743, 0.365, 5.502], [9.655, 6.299, 8.121], [7.18, 1.645, 6.378], [6.83, 8.56, 12.315], [1.966, 5.513, 5.704], [2.668, 3.911, 9.649], [10.245, 7.582, 7.336], [2.606, 9.509, 10.258], [2.223, 8.181, 11.119], [6.762, 8.245, 5.308], [7.498, 1.3, 7.955], [9.789, 10.431, 10.265], [8.402, 5.485, 7.471], [3.829, 0.96, 12.864], [0.429, 5.288, 8.043], [8.275, 2.296, 13.29], [3.124, 0.401, 6.729], [3.268, 7.054, 7.467], [2.946, 7.149, 12.162], [2.062, 4.762, 10.868], [6.089, 5.436, 11.734], [9.973, 4.476, 5.751], [5.45, 6.735, 11.032], [5.856, 9.792, 12.648], [5.882, 6.712, 7.295], [9.898, 6.09, 10.986], [8.341, 9.197, 12.235], [7.295, 10.189, 10.056], [1.796, 0.036, 7.599], [5.55, 1.588, 6.178], [4.544, 6.226, 8.053], [4.125, 9.884, 10.642], [3.195, 3.532, 8.145], [9.226, 6.681, 9.637], [10.386, 3.383, 11.804], [9.814, 2.823, 13.193], [9.409, 4.581, 11.347], [1.057, 1.199, 8.493], [6.973, 10.341, 8.504], [4.412, 6.795, 5.169], [4.245, 4.676, 7.671], [9.366, 8.758, 5.317], [4.045, 2.17, 8.254], [3.177, 5.629, 11.602], [7.913, 9.271, 5.897], [8.308, 4.665, 6.073], [7.144, 5.593, 5.27], [2.264, 9.379, 8.644], [1.445, 3.804, 12.038], [2.872, 6.86, 5.889], [5.365, 10.351, 8.146], [4.728, 6.448, 9.628], [7.734, 9.245, 7.546], [1.735, 0.28, 10.815], [6.051, 6.814, 5.684], [10.48, 2.358, 10.571], [7.751, 3.126, 6.047], [8.45, 10.422, 11.157], [10.485, 7.692, 14.923], [4.524, 7.508, 12.161], [4.549, 4.237, 13.652], [1.903, 3.441, 7.133], [9.714, 6.971, 12.311], [0.908, 4.65, 6.61], [0.946, 5.868, 10.537], [4.825, 0.26, 11.836], [0.64, 10.018, 6.628], [0.274, 8.526, 6.136], [4.538, 0.976, 7.296], [0.51, 0.965, 10.006], [1.712, 7.989, 5.499], [8.22, 1.206, 12.105], [6.775, 4.039, 20.183], [2.274, 5.783, 22.01], [0.283, 1.237, 18.515], [10.247, 2.288, 21.804], [8.457, 5.617, 14.38], [2.275, 9.284, 22.013], [3.443, 2.164, 19.908], [3.473, 5.847, 19.948], [5.028, 2.485, 18.743], [0.098, 6.568, 18.617], [1.233, 0.56, 20.169], [3.74, 9.282, 23.41], [6.405, 0.539, 22.309], [7.52, 2.291, 22.011], [4.992, 5.789, 21.826], [6.405, 7.537, 22.309], [4.999, 5.438, 18.708], [5.035, 0.536, 23.783], [5.684, 1.404, 11.08], [7.851, 4.039, 23.827], [5.308, 9.274, 19.601], [9.059, 1.873, 19.248], [3.195, 3.998, 20.564], [7.517, 9.289, 22.014], [3.807, 9.336, 17.957], [3.74, 2.282, 23.411], [8.997, 2.288, 23.391], [10.29, 7.538, 23.758], [7.849, 0.54, 23.826], [10.246, 5.787, 21.804], [3.739, 5.783, 23.408], [4.992, 9.288, 21.827], [10.381, 2.865, 16.952], [5.424, 4.033, 17.351], [2.592, 7.532, 23.827], [0.982, 9.902, 17.915], [2.592, 4.033, 23.826], [5.036, 7.534, 23.784], [1.161, 0.533, 22.291], [7.228, 2.864, 17.501], [1.579, 4.072, 17.091], [1.16, 4.032, 22.289], [0.722, 10.408, 15.178], [2.592, 0.532, 23.831], [7.151, 2.184, 19.524], [8.997, 5.786, 23.391], [6.512, 5.19, 13.811], [5.388, 7.862, 15.92], [10.291, 4.034, 23.759], [6.459, 7.6, 20.21], [10.288, 0.537, 23.759], [5.036, 4.036, 23.785], [1.169, 7.627, 20.021], [4.993, 2.289, 21.828], [6.435, 0.459, 20.181], [2.448, 7.461, 16.36], [2.23, 9.334, 19.489], [9.603, 8.003, 17.782], [2.275, 2.281, 22.013], [7.221, 5.906, 19.5], [1.16, 7.534, 22.289], [8.996, 9.287, 23.391], [10.051, 9.283, 16.323], [7.519, 5.788, 22.012], [2.283, 2.017, 14.611], [9.14, 5.578, 19.363], [7.85, 7.537, 23.825], [6.405, 4.038, 22.31], [10.246, 9.287, 21.804], [7.107, 3.391, 12.934], [1.953, 2.483, 18.473], [3.445, 9.955, 15.065], [2.264, 7.116, 13.6], [1.975, 5.369, 18.628], [3.618, 3.676, 16.468], [8.873, 7.253, 13.951], [3.233, 3.591, 14.573], [8.119, 1.914, 14.854], [6.117, 4.699, 15.659], [2.161, 0.253, 13.903], [3.74, 7.873, 19.955], [7.024, 7.988, 16.786], [6.951, 7.372, 13.437], [7.188, 6.365, 17.582], [3.745, 0.158, 20.033], [8.255, 8.585, 15.459], [5.728, 3.334, 11.01], [3.833, 8.676, 16.287], [9.17, 0.51, 17.05], [0.415, 5.71, 16.736], [1.413, 6.591, 15.199], [6.567, 9.191, 17.985], [1.849, 4.719, 15.006], [6.611, 7.835, 10.873], [7.009, 3.489, 9.792], [8.696, 2.169, 16.561]]}, "structure_after_r2SCAN": {"cell_angstrom": [10.5, 10.5, 29.0], "elements": "O Si Si Si O O O Si O O O O O O O Si O O Si Si O O Si O O Si O O Si O Si O Si O Si O O O Si O O O O O Si Si O O O Si O O O O Si O O Si O O O O O Si O Si O Si Si Si O O O O Hf O O O Hf Hf O Hf O Hf Hf O O Hf O O O O Hf O O O O Hf Hf O O O Hf O O Hf O O O O Hf O Hf Hf O O Hf Hf Hf O O O O O O O O O Hf O O Hf Hf Hf Hf O O O O Hf O O O O O O O Ti Ti O O Te O Ti O O O O Te Ti O O Ti O O O O Ti", "tags": "000101011001010100111011011100010111100000010000100101010111101011000101121212111112222212121112122222221121222112121211212212111121221211222111111111111111111111111111", "positions_angstrom": [[7.743, 0.365, 5.502], [9.655, 6.299, 8.121], [7.18, 1.645, 6.378], [6.862, 8.536, 12.314], [1.966, 5.513, 5.704], [2.671, 3.91, 9.642], [10.245, 7.582, 7.336], [2.625, 9.511, 10.257], [2.249, 8.186, 11.122], [6.762, 8.245, 5.308], [7.498, 1.3, 7.955], [9.828, 10.389, 10.266], [8.402, 5.485, 7.471], [3.881, 0.969, 12.845], [0.429, 5.288, 8.043], [8.288, 2.271, 13.265], [3.124, 0.401, 6.729], [3.268, 7.054, 7.467], [2.967, 7.143, 12.16], [2.065, 4.77, 10.856], [6.105, 5.411, 11.718], [9.973, 4.476, 5.751], [5.467, 6.718, 11.025], [5.89, 9.774, 12.629], [5.882, 6.712, 7.295], [9.911, 6.094, 10.965], [8.369, 9.172, 12.218], [7.324, 10.166, 10.042], [1.796, 0.036, 7.599], [5.55, 1.588, 6.178], [4.544, 6.226, 8.053], [4.149, 9.876, 10.632], [3.195, 3.532, 8.145], [9.232, 6.699, 9.628], [10.375, 3.386, 11.768], [9.808, 2.843, 13.164], [9.408, 4.581, 11.286], [1.057, 1.199, 8.493], [6.973, 10.341, 8.504], [4.412, 6.795, 5.169], [4.245, 4.676, 7.671], [9.366, 8.758, 5.317], [4.045, 2.17, 8.254], [3.184, 5.623, 11.594], [7.913, 9.271, 5.897], [8.308, 4.665, 6.073], [7.144, 5.593, 5.27], [2.264, 9.379, 8.644], [1.426, 3.806, 12.003], [2.872, 6.86, 5.889], [5.365, 10.351, 8.146], [4.725, 6.456, 9.624], [7.734, 9.245, 7.546], [1.77, 0.297, 10.804], [6.051, 6.814, 5.684], [10.464, 2.334, 10.56], [7.751, 3.126, 6.047], [8.48, 10.392, 11.144], [10.532, 7.65, 14.921], [4.548, 7.491, 12.158], [4.586, 4.258, 13.634], [1.903, 3.441, 7.133], [9.744, 6.961, 12.3], [0.908, 4.65, 6.61], [0.96, 5.884, 10.518], [4.867, 0.252, 11.818], [0.64, 10.018, 6.628], [0.274, 8.526, 6.136], [4.538, 0.976, 7.296], [0.523, 0.951, 10.006], [1.712, 7.989, 5.499], [8.253, 1.181, 12.083], [6.884, 4.023, 20.13], [2.387, 5.766, 21.959], [0.38, 1.21, 18.476], [10.36, 2.271, 21.752], [8.504, 5.586, 14.365], [2.388, 9.267, 21.962], [3.541, 2.14, 19.878], [3.555, 5.836, 19.916], [5.131, 2.454, 18.711], [0.194, 6.53, 18.594], [1.339, 0.537, 20.12], [3.854, 9.265, 23.359], [6.518, 0.522, 22.258], [7.633, 2.273, 21.96], [5.106, 5.771, 21.775], [6.518, 7.52, 22.258], [5.089, 5.414, 18.689], [5.149, 0.519, 23.732], [5.729, 1.391, 11.051], [7.964, 4.022, 23.776], [5.412, 9.259, 19.551], [9.167, 1.847, 19.214], [3.293, 3.979, 20.52], [7.631, 9.272, 21.963], [3.891, 9.31, 17.908], [3.854, 2.265, 23.36], [9.11, 2.27, 23.34], [10.403, 7.521, 23.707], [7.962, 0.523, 23.775], [10.359, 5.77, 21.752], [3.852, 5.765, 23.357], [5.105, 9.271, 21.776], [10.47, 2.817, 16.909], [5.533, 4.001, 17.354], [2.706, 7.515, 23.776], [1.077, 9.888, 17.859], [2.706, 4.016, 23.775], [5.149, 7.517, 23.733], [1.274, 0.516, 22.24], [7.34, 2.834, 17.481], [1.661, 4.023, 17.076], [1.274, 4.015, 22.238], [0.762, 10.385, 15.127], [2.705, 0.515, 23.78], [7.266, 2.16, 19.497], [9.11, 5.769, 23.34], [6.545, 5.174, 13.801], [5.412, 7.773, 15.858], [10.404, 4.017, 23.708], [6.577, 7.603, 20.16], [10.401, 0.52, 23.708], [5.149, 4.019, 23.734], [1.284, 7.599, 19.977], [5.106, 2.272, 21.777], [6.55, 0.431, 20.126], [2.499, 7.423, 16.372], [2.329, 9.311, 19.447], [9.723, 7.971, 17.759], [2.388, 2.264, 21.962], [7.302, 5.9, 19.464], [1.273, 7.516, 22.238], [9.109, 9.27, 23.34], [10.117, 9.257, 16.308], [7.632, 5.771, 21.961], [2.365, 1.985, 14.655], [9.218, 5.573, 19.322], [7.964, 7.52, 23.774], [6.518, 4.021, 22.258], [10.359, 9.27, 21.752], [7.113, 3.361, 12.905], [2.042, 2.466, 18.45], [3.47, 9.897, 15.005], [2.297, 7.107, 13.602], [2.061, 5.328, 18.597], [3.716, 3.662, 16.48], [8.924, 7.223, 13.956], [3.335, 3.564, 14.61], [8.153, 1.866, 14.822], [6.203, 4.608, 15.621], [2.202, 0.262, 13.891], [3.852, 7.859, 19.91], [7.048, 7.941, 16.72], [6.986, 7.347, 13.434], [7.253, 6.327, 17.533], [3.849, 0.136, 19.984], [8.307, 8.558, 15.435], [5.704, 3.317, 11.026], [3.885, 8.637, 16.25], [9.23, 0.478, 17.019], [0.478, 5.653, 16.713], [1.462, 6.548, 15.206], [6.637, 9.168, 17.903], [1.942, 4.684, 15.0], [6.637, 7.809, 10.875], [6.907, 3.516, 9.743], [8.779, 2.138, 16.519]]}, "run_times": ["melt and quench of 2 cells with the learned potential PET-MAD, 64 runs (168 atoms): 2,744 to 5,994 s each on 4 vCPUs (AMD EPYC, Intel Xeon).", "r²SCAN relaxation, 128 runs (168 atoms): 97 to 1,153 s each on 16 vCPUs (AMD EPYC, Intel Xeon).", "HSE06 single point, 4 runs (168 atoms): 422 to 689 s each on 16 vCPUs (AMD EPYC, Intel Xeon)."]}